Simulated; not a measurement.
{"material": "amorphous SiO₂/largely crystalline HfO₂ with an oxide layer of 75% Al and 25% Li", "family": "dipole layers between amorphous silica and largely crystalline hafnia", "design": {"dopant": "Al", "codopant": "Li", "share": 25}, "added_cations_1e14_per_cm2": {"Al": 5.44, "Li": 1.81}, "method": "Learned potentials made this structure. NEP89 quenched the two films, and PET-MAD relaxed them, and then, with every mass set to 25 u, melted the middle of the stack at 5000 K, held it at 3200 K for 4.5 ps, cooled it to 1400 K in 9 ps and then to 100 K, and relaxed it. r²SCAN at 500 eV (PAW, Γ point, dipole correction) then relaxed it for up to 12 steps, towards 0.12 eV/Å. Atoms tagged 0 stayed where the potentials put them, and those tagged 2 moved as one body. The undoped stacks' and crystalline oxides' values were calculated beforehand in the DFT code, with the same PAW files. A threshold shift is the vacuum step of a blank, which is the same stack with a layer of HfO₂, less this stack's.", "check_against_measurements": "This method missed its check: for six elements, differences between mean shifts were 0.32 V off, where 0.25 was allowed and predicting no change gives 0.44. That supports a large change's direction, and not its size. The other quantities are unchecked. Measured with Al alone, in other stacks: +40 mV for each 10¹⁴/cm² (Suarez-Segovia et al., IEEE Electron Device Letters), and +0.12 V for 0.56 nm of its oxide (Zheng et al., IEEE Transactions on Electron Devices, 2022). No measured shift was compared for Li.", "limits": "There is no silicon channel, gate metal or fixed charge, and the layer was put at the interface by hand. The potentials have no explicit long-range electrostatics. PET-MAD's energies favour large dipoles more than r²SCAN's do, so it probably exaggerates differences between layers. The slab's free faces can set its gap. The melt's height is fixed by an assumed volume for each oxide, which the added thickness mostly repeats.", "note": "This is one small glass. Its step scatters from glass to glass by 0.6 to 1.2 V, depending on the layer, so only the mean of many is a prediction. A state's shares are as the DFT code divides it among the atoms, and another division would give other shares.", "zero_of_the_shifts": "The blank only adds HfO₂ to HfO₂, which should shift nothing, yet its vacuum step lies 0.26 ± 0.05 V from that of the stack with no layer, for an unknown cause. So the zero of these shifts is unsure by about that much, and those from the blank were mostly more negative than the measured ones.", "threshold_shift_of_all_cells_V": {"mean": -0.305, "standard_error": 0.081, "cells": 128, "mean_from_the_stack_with_no_layer": -0.041}, "r2SCAN": {"vacuum_step_hafnia_less_silica_eV": -0.946, "slab_gap_eV": 4.485, "highest_filled_state_shares": {"Si": 0.0, "O": 0.95, "Hf": 0.04, "Al": 0.0, "Li": 0.0}, "lowest_empty_state_shares": {"Si": 0.0, "O": 0.41, "Hf": 0.58, "Al": 0.0, "Li": 0.0}, "threshold_shift_V": -1.456, "largest_force_left_eV_per_angstrom": 0.198, "dopants": {"Al": {"effective_coordination_number": 4.04, "oxygen_bond_angstrom": 1.792, "share_of_its_oxygens_on_Si": 0.52, "share_of_its_oxygens_on_Hf": 0.62}, "Li": {"effective_coordination_number": 4.5, "oxygen_bond_angstrom": 2.097, "share_of_its_oxygens_on_Si": 0.6, "share_of_its_oxygens_on_Hf": 0.6}}, "Si_O_Si_bridges": 40, "oxygens_on_one_Si": 16, "O_O_bonds": 0}, "structure_from_the_learned_potentials": {"cell_angstrom": [10.5, 10.5, 28.0], "elements": "Si O O O O O Si Si Si O O Si O O O O Si O Si O O Si Si O O O Si O O Si O O Si Si O Si O Si O O Si Si Si O O O O O Si O O O O O O O O O Si O O O Si O Si O Si O O O Si O Hf Hf Hf O O O O O O O O O O O O Hf Hf Hf O O Hf Hf Hf O Hf Hf O Hf Hf O O O O O Hf O O O Hf Hf O Hf O O O Hf O Hf O O O O O O O O Hf O O O O O O Hf Hf Hf O Hf O O O O Al Al Li O O Al Al O O O O O O O Al Al O Li", "tags": "111000101110100101011000000101000111100011001001010100101011011010010101222211222112211111121122212121211122111121112212211112222212212122211122111111111111111111", "positions_angstrom": [[9.804, 6.43, 10.853], [9.034, 5.561, 9.737], [4.348, 0.164, 9.754], [1.648, 9.165, 5.502], [3.771, 7.743, 5.124], [7.476, 1.032, 5.765], [2.424, 5.021, 14.698], [8.667, 5.42, 8.178], [3.337, 9.952, 13.284], [0.103, 2.291, 13.588], [8.438, 3.172, 11.862], [5.131, 8.196, 5.911], [10.162, 9.927, 12.345], [7.151, 5.95, 8.058], [3.136, 3.356, 7.067], [3.22, 8.975, 14.57], [9.757, 3.975, 6.156], [0.521, 5.423, 11.315], [4.71, 3.02, 7.039], [5.721, 3.451, 12.008], [1.686, 4.355, 9.207], [0.182, 9.459, 6.118], [2.316, 7.725, 5.82], [6.136, 0.165, 7.787], [9.752, 8.157, 5.78], [8.655, 4.036, 7.344], [6.038, 0.501, 6.227], [1.846, 9.642, 10.43], [9.465, 2.635, 5.35], [1.662, 4.288, 10.824], [4.958, 1.707, 6.101], [1.26, 6.576, 5.401], [10.224, 6.617, 5.966], [3.474, 9.392, 10.412], [9.761, 4.378, 18.32], [6.942, 2.462, 11.692], [2.042, 0.348, 12.983], [5.891, 5.716, 7.069], [1.317, 1.88, 8.369], [0.708, 3.971, 6.873], [5.561, 1.153, 9.103], [8.058, 6.997, 13.516], [0.189, 0.71, 8.528], [9.818, 6.382, 7.537], [4.573, 0.471, 13.466], [0.458, 9.828, 7.694], [9.933, 0.17, 5.402], [6.637, 1.586, 10.281], [9.016, 1.282, 6.118], [1.135, 2.849, 11.393], [6.062, 6.858, 5.895], [10.198, 0.292, 10.026], [9.345, 1.273, 7.739], [4.539, 5.926, 7.961], [3.677, 7.927, 9.722], [2.402, 7.455, 7.43], [6.46, 6.984, 13.652], [9.585, 5.311, 5.227], [0.293, 9.498, 10.899], [3.146, 4.52, 11.3], [4.741, 8.423, 7.482], [3.812, 9.121, 11.962], [9.83, 9.472, 13.919], [5.104, 2.772, 8.584], [5.974, 0.96, 14.028], [5.697, 9.625, 5.404], [1.774, 3.389, 7.938], [10.281, 7.966, 10.554], [5.662, 4.224, 6.469], [3.84, 5.212, 13.739], [3.788, 7.325, 8.237], [6.484, 10.261, 14.964], [4.461, 4.512, 22.436], [7.961, 9.764, 22.454], [6.21, 1.847, 21.34], [7.961, 0.732, 21.062], [1.394, 8.155, 17.104], [5.983, 10.146, 17.656], [6.212, 8.47, 22.824], [4.462, 3.259, 20.851], [7.964, 8.514, 20.869], [0.531, 8.606, 14.464], [4.899, 7.766, 16.474], [6.208, 5.659, 22.869], [6.207, 0.413, 22.876], [6.158, 2.07, 19.242], [6.01, 4.895, 15.488], [8.853, 5.207, 16.457], [7.604, 0.019, 16.598], [4.423, 0.825, 18.091], [2.041, 4.284, 18.527], [4.461, 0.731, 21.054], [5.054, 6.433, 14.964], [0.834, 5.892, 18.29], [4.46, 9.766, 22.451], [0.96, 0.733, 21.055], [0.96, 4.513, 22.442], [7.975, 2.938, 18.777], [4.463, 8.511, 20.868], [3.995, 3.912, 18.809], [7.959, 4.511, 22.44], [0.24, 5.825, 16.471], [2.71, 0.416, 22.872], [3.221, 2.704, 13.542], [4.488, 5.636, 18.182], [3.462, 9.556, 18.534], [2.712, 7.102, 21.349], [9.707, 3.22, 22.815], [8.755, 9.57, 17.854], [1.03, 0.401, 18.302], [4.465, 7.611, 18.398], [1.5, 9.141, 18.77], [9.714, 8.472, 22.825], [8.138, 7.92, 18.622], [5.606, 2.321, 14.914], [0.392, 2.293, 16.522], [7.961, 5.987, 21.056], [9.71, 1.85, 21.344], [2.793, 3.871, 15.763], [9.712, 7.103, 21.35], [2.712, 5.66, 22.869], [3.67, 0.882, 16.265], [7.605, 1.955, 16.867], [9.931, 7.184, 19.206], [2.953, 1.985, 19.13], [2.712, 3.22, 22.807], [0.956, 3.26, 20.858], [9.712, 0.415, 22.876], [2.711, 1.849, 21.338], [7.96, 3.26, 20.854], [6.265, 7.425, 19.239], [9.71, 5.66, 22.87], [0.962, 5.984, 21.055], [9.606, 1.89, 19.243], [0.961, 8.51, 20.868], [0.871, 2.402, 18.374], [0.96, 9.767, 22.45], [6.211, 7.102, 21.348], [6.209, 3.218, 22.809], [9.682, 4.223, 13.319], [2.516, 7.128, 19.214], [7.287, 4.297, 17.531], [4.462, 5.985, 21.051], [2.711, 8.472, 22.822], [6.309, 3.353, 16.307], [1.873, 8.081, 15.408], [9.818, 1.75, 11.525], [8.526, 8.509, 13.793], [7.022, 1.302, 12.861], [4.151, 3.912, 12.559], [1.72, 2.046, 12.898], [8.91, 3.46, 15.022], [8.774, 5.825, 14.411], [9.351, 0.232, 14.927], [8.756, 6.421, 12.106], [4.78, 2.92, 17.225], [1.037, 4.807, 13.884], [8.062, 6.924, 16.962], [9.91, 1.945, 15.175], [3.782, 2.449, 15.414], [2.673, 6.498, 15.346], [4.673, 9.581, 15.774]]}, "structure_after_r2SCAN": {"cell_angstrom": [10.5, 10.5, 28.0], "elements": "Si O O O O O Si Si Si O O Si O O O O Si O Si O O Si Si O O O Si O O Si O O Si Si O Si O Si O O Si Si Si O O O O O Si O O O O O O O O O Si O O O Si O Si O Si O O O Si O Hf Hf Hf O O O O O O O O O O O O Hf Hf Hf O O Hf Hf Hf O Hf Hf O Hf Hf O O O O O Hf O O O Hf Hf O Hf O O O Hf O Hf O O O O O O O O Hf O O O O O O Hf Hf Hf O Hf O O O O Al Al Li O O Al Al O O O O O O O Al Al O Li", "tags": "111000101110100101011000000101000111100011001001010100101011011010010101222211222112211111121122212121211122111121112212211112222212212122211122111111111111111111", "positions_angstrom": [[9.992, 6.452, 10.742], [9.157, 5.52, 9.711], [4.504, 0.193, 9.802], [1.648, 9.165, 5.502], [3.771, 7.743, 5.124], [7.476, 1.032, 5.765], [2.956, 4.829, 14.581], [8.667, 5.42, 8.178], [3.724, 9.874, 13.266], [0.373, 2.013, 13.562], [8.776, 3.065, 11.711], [5.131, 8.196, 5.911], [10.459, 9.7, 12.298], [7.151, 5.95, 8.058], [3.136, 3.356, 7.067], [3.728, 8.88, 14.537], [9.757, 3.975, 6.156], [0.646, 5.4, 11.342], [4.71, 3.02, 7.039], [6.056, 3.347, 11.846], [1.724, 4.347, 9.215], [0.182, 9.459, 6.118], [2.316, 7.725, 5.82], [6.136, 0.165, 7.787], [9.752, 8.157, 5.78], [8.655, 4.036, 7.344], [6.038, 0.501, 6.227], [2.052, 9.759, 10.396], [9.465, 2.635, 5.35], [1.859, 4.306, 10.827], [4.958, 1.707, 6.101], [1.26, 6.576, 5.401], [10.224, 6.617, 5.966], [3.645, 9.398, 10.402], [10.37, 4.374, 18.16], [7.286, 2.396, 11.494], [2.405, 0.264, 13.071], [5.891, 5.716, 7.069], [1.317, 1.88, 8.369], [0.708, 3.971, 6.873], [5.656, 1.173, 9.075], [8.498, 6.911, 13.429], [0.189, 0.71, 8.528], [9.818, 6.382, 7.537], [5.015, 0.358, 13.306], [0.458, 9.828, 7.694], [9.933, 0.17, 5.402], [6.878, 1.582, 10.087], [9.016, 1.282, 6.118], [1.327, 2.935, 11.529], [6.062, 6.858, 5.895], [10.282, 0.199, 10.024], [9.345, 1.273, 7.739], [4.539, 5.926, 7.961], [3.733, 7.921, 9.715], [2.402, 7.455, 7.43], [6.906, 6.909, 13.607], [9.585, 5.311, 5.227], [0.52, 9.416, 10.781], [3.393, 4.488, 11.162], [4.741, 8.423, 7.482], [4.034, 9.033, 11.912], [10.371, 9.218, 13.9], [5.104, 2.772, 8.584], [6.47, 0.778, 13.802], [5.697, 9.625, 5.404], [1.774, 3.389, 7.938], [10.662, 7.888, 10.307], [5.662, 4.224, 6.469], [4.338, 5.056, 13.576], [3.788, 7.325, 8.237], [7.02, 10.093, 14.704], [5.266, 4.311, 22.219], [8.766, 9.563, 22.237], [7.016, 1.646, 21.122], [8.766, 0.531, 20.845], [1.949, 7.873, 16.965], [6.633, 9.942, 17.384], [7.018, 8.269, 22.606], [5.267, 3.058, 20.634], [8.77, 8.313, 20.652], [1.122, 8.332, 14.256], [5.521, 7.616, 16.303], [7.014, 5.458, 22.652], [7.013, 0.212, 22.658], [7.021, 1.802, 19.011], [6.624, 4.724, 15.292], [9.511, 5.042, 16.203], [8.27, -0.343, 16.305], [5.13, 0.652, 17.866], [2.745, 4.096, 18.277], [5.266, 0.53, 20.837], [5.562, 6.214, 14.866], [1.508, 5.692, 18.016], [5.266, 9.565, 22.234], [1.766, 0.532, 20.838], [1.766, 4.312, 22.224], [8.769, 2.723, 18.551], [5.268, 8.31, 20.65], [4.708, 3.771, 18.579], [8.764, 4.31, 22.222], [0.928, 5.543, 16.182], [3.516, 0.215, 22.655], [3.647, 2.566, 13.354], [5.208, 5.476, 17.933], [4.168, 9.366, 18.318], [3.518, 6.901, 21.131], [10.512, 3.019, 22.598], [9.405, 9.379, 17.694], [1.814, 0.175, 17.996], [5.217, 7.463, 18.241], [2.211, 8.91, 18.585], [10.519, 8.271, 22.608], [8.908, 7.696, 18.439], [6.197, 2.164, 14.678], [0.934, 2.236, 16.358], [8.767, 5.786, 20.839], [10.515, 1.649, 21.126], [3.468, 3.705, 15.628], [10.518, 6.902, 21.132], [3.518, 5.459, 22.652], [4.285, 0.767, 16.085], [8.544, 1.6, 16.502], [10.735, 7.055, 19.005], [3.719, 1.802, 18.94], [3.517, 3.019, 22.59], [1.761, 3.059, 20.64], [10.517, 0.214, 22.659], [3.516, 1.648, 21.12], [8.766, 3.059, 20.637], [7.04, 7.204, 19.033], [10.516, 5.459, 22.652], [1.768, 5.784, 20.838], [10.425, 1.731, 19.032], [1.766, 8.309, 20.65], [1.662, 2.136, 18.122], [1.766, 9.566, 22.233], [7.017, 6.901, 21.13], [7.015, 3.017, 22.591], [10.214, 3.929, 13.078], [3.292, 6.962, 19.007], [8.022, 3.984, 17.244], [5.267, 5.784, 20.834], [3.516, 8.271, 22.604], [6.986, 3.183, 16.024], [2.434, 7.879, 15.28], [9.633, 1.094, 12.062], [9.032, 8.312, 14.05], [7.464, 1.127, 12.568], [4.48, 3.822, 12.344], [2.035, 1.951, 12.911], [9.333, 3.363, 14.856], [9.332, 5.641, 14.034], [9.967, -0.014, 14.88], [8.917, 6.838, 11.861], [5.54, 2.732, 17.069], [1.6, 4.504, 13.759], [8.757, 6.761, 16.739], [10.184, 1.795, 15.257], [4.374, 2.277, 15.153], [3.25, 6.313, 15.218], [5.29, 9.374, 15.595]]}, "run_times": ["melt and quench of 2 cells with the learned potential PET-MAD, 64 runs (162 atoms): 2,732 to 5,122 s each on 4 vCPUs (AMD EPYC, Intel Xeon).", "r²SCAN relaxation, 128 runs (162 atoms): 128 to 1,038 s each on 16 vCPUs (AMD EPYC, Intel Xeon).", "HSE06 single point, 4 runs (162 atoms): 562 to 957 s each on 16 vCPUs (AMD EPYC, Intel Xeon)."]}